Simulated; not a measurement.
{"material": "amorphous SiO₂/largely crystalline HfO₂ with an oxide layer of 50% Gd and 50% Zr", "family": "dipole layers between amorphous silica and largely crystalline hafnia", "design": {"dopant": "Gd", "codopant": "Zr", "share": 50}, "added_cations_1e14_per_cm2": {"Gd": 3.63, "Zr": 3.63}, "method": "Learned potentials made this structure. NEP89 quenched the two films, and PET-MAD relaxed them, and then, with every mass set to 25 u, melted the middle of the stack at 5000 K, held it at 3200 K for 4.5 ps, cooled it to 1400 K in 9 ps and then to 100 K, and relaxed it. r²SCAN in VASP at 420 eV (PAW, Γ point, dipole correction) then relaxed it for up to 12 steps, towards 0.12 eV/Å. Atoms tagged 0 stayed where the potentials put them, and those tagged 2 moved as one body. A threshold shift is the vacuum step of a blank, which is the same stack with a layer of HfO₂, less this stack's. The learned potential is poor for open 4f shells, so it melted Y in place of Gd, and only the DFT relaxation tells the two apart. There Gd is trivalent, with its 4f electrons held in the core, so their levels are left out of the gap. Our DFT code has no PAW file of Eu, Gd or Yb with 4f in the core, so VASP calculated these cells. The undoped ones are our DFT code's.", "check_against_measurements": "This method missed its check: for six elements, differences between mean shifts were 0.32 V off, where 0.25 was allowed and predicting no change gives 0.44. That supports a large change's direction, and not its size. The other quantities are unchecked. Measured with Gd alone, in other stacks: about −0.35 V from a cap of unknown dose, though +0.11 V without the gate's silicon overlayer (Caraveo-Frescas et al., Applied Physics Letters, 2012). No measured shift was compared for Zr.", "limits": "There is no silicon channel, gate metal or fixed charge, and the layer was put at the interface by hand. The potentials have no explicit long-range electrostatics. PET-MAD's energies favour large dipoles more than r²SCAN's do, so it probably exaggerates differences between layers. The slab's free faces can set its gap. The melt's height is fixed by an assumed volume for each oxide, which the added thickness mostly repeats.", "note": "This is one small glass. Its step scatters from glass to glass by 0.6 to 1.2 V, depending on the layer, so only the mean of many is a prediction. A state's shares are of its weight inside VASP's PAW spheres, and another division would give other shares.", "zero_of_the_shifts": "The blank only adds HfO₂ to HfO₂, which should shift nothing, yet its vacuum step lies 0.26 ± 0.05 V from that of the stack with no layer, for an unknown cause. So the zero of these shifts is unsure by about that much, and those from the blank were mostly more negative than the measured ones. This layer's mean shift is negative from the blank and positive from the stack with no layer, so the calculation doesn't show which way it moves a threshold.", "threshold_shift_of_all_cells_V": {"mean": -0.202, "standard_error": 0.063, "cells": 128, "mean_from_the_stack_with_no_layer": 0.063}, "r2SCAN": {"vacuum_step_hafnia_less_silica_eV": -1.625, "slab_gap_eV": 3.419, "highest_filled_state_shares": {"Si": 0.02, "O": 0.98, "Hf": 0.0, "Zr": 0.0, "Gd": 0.0}, "lowest_empty_state_shares": {"Si": 0.0, "O": 0.14, "Hf": 0.75, "Zr": 0.11, "Gd": 0.0}, "threshold_shift_V": 0.384, "largest_force_left_eV_per_angstrom": 0.064, "dopants": {"Gd": {"effective_coordination_number": 5.16, "oxygen_bond_angstrom": 2.26, "share_of_its_oxygens_on_Si": 0.62, "share_of_its_oxygens_on_Hf": 0.38}, "Zr": {"effective_coordination_number": 5.58, "oxygen_bond_angstrom": 2.105, "share_of_its_oxygens_on_Si": 0.33, "share_of_its_oxygens_on_Hf": 0.67}}, "Si_O_Si_bridges": 40, "oxygens_on_one_Si": 16, "O_O_bonds": 0}, "structure_from_the_learned_potentials": {"cell_angstrom": [10.5, 10.5, 29.0], "elements": "Si Si O O O O Si Si O Si Si Si O O Si O O O O O Si Si Si O Si Si O O Si Si O Si O O O O O Si Si O O O O O O O O O O O Si O Si O O O Si O O O Si O O O O O O O O Si Si O O O O O Hf Hf Hf O O O Hf O O O O O Hf O Hf O Hf O O O O Hf O O Hf O Hf Hf Hf O O Hf Hf O Hf O O O O O Hf O O O O O Hf Hf Hf O Hf O Hf O O O O O O Hf O O O O O Hf O Hf O O O Zr O O O O Gd Zr O Gd O Gd Zr O Zr O Gd O O O", "tags": "1110111010001000001010101001111100010000111001100100101001011110011001011121111112121222212121211222122211121122221211122121211222111122222211211111111111111111111111", "positions_angstrom": [[4.379, 9.56, 12.037], [7.969, 1.143, 9.018], [1.811, 5.703, 9.439], [2.651, 1.291, 7.089], [1.844, 0.265, 10.338], [7.931, 9.165, 12.813], [4.665, 8.059, 14.865], [8.625, 1.405, 5.98], [1.938, 5.112, 15.617], [2.862, 2.906, 7.02], [1.826, 6.92, 8.372], [10.411, 3.842, 5.93], [3.68, 4.808, 10.927], [6.499, 3.457, 7.253], [7.624, 4.631, 7.297], [4.256, 3.054, 6.098], [7.015, 5.874, 6.473], [8.949, 10.359, 5.557], [5.859, 9.604, 11.407], [7.37, 8.236, 5.431], [8.182, 10.456, 13.736], [3.783, 0.12, 7.127], [2.583, 4.315, 9.789], [3.461, 9.398, 6.096], [6.999, 8.457, 11.627], [7.291, 8.768, 8.638], [8.755, 1.414, 7.623], [6.18, 2.464, 20.151], [1.994, 6.416, 14.593], [7.512, 3.93, 10.177], [8.956, 3.427, 11.038], [7.575, 2.329, 15.287], [2.096, 7.242, 5.226], [6.136, 8.044, 7.748], [7.091, 1.838, 5.494], [2.44, 3.457, 12.793], [9.135, 4.276, 6.843], [0.604, 6.722, 5.714], [6.324, 7.329, 6.284], [3.176, 3.6, 8.478], [9.354, 9.992, 14.784], [8.341, 1.213, 12.697], [7.141, 2.435, 9.567], [7.843, 4.937, 8.861], [9.776, 2.42, 5.348], [7.631, 8.218, 10.119], [1.626, 8.359, 9.105], [1.421, 3.504, 6.513], [3.222, 7.095, 7.549], [0.771, 4.408, 18.157], [3.409, 7.758, 6.071], [8.639, 8.682, 7.678], [9.195, 1.812, 11.477], [4.869, 7.239, 5.562], [4.411, 8.732, 13.4], [10.0, 7.893, 5.449], [8.78, 8.806, 6.03], [3.423, 8.796, 10.953], [7.026, 10.352, 8.885], [6.643, 4.472, 11.352], [3.334, 4.828, 12.499], [0.809, 7.527, 18.143], [0.133, 1.973, 12.16], [5.224, 0.85, 6.902], [3.758, 9.966, 8.588], [2.166, 5.917, 12.958], [1.59, 3.292, 10.526], [0.204, 5.249, 5.093], [0.657, 6.54, 7.331], [2.64, 9.496, 9.715], [5.748, 2.313, 6.381], [9.105, 0.89, 10.168], [3.45, 0.757, 17.839], [3.66, 2.414, 19.89], [7.895, 2.479, 23.902], [7.109, 0.765, 14.751], [2.235, 5.966, 18.594], [4.854, 4.294, 19.742], [4.812, 7.673, 19.747], [10.458, 4.096, 14.273], [3.618, 9.506, 19.85], [2.645, 5.983, 23.895], [10.052, 7.729, 19.747], [10.336, 2.482, 23.844], [8.888, 9.444, 20.162], [7.897, 5.977, 23.897], [2.638, 9.482, 23.899], [10.29, 7.734, 21.888], [9.041, 7.731, 23.474], [8.758, 8.056, 18.026], [6.454, 9.478, 22.374], [0.966, 2.611, 20.164], [9.042, 0.728, 23.476], [1.163, 9.476, 16.496], [7.568, 4.225, 22.085], [8.553, 0.642, 18.282], [6.001, 0.447, 18.26], [3.788, 0.73, 23.474], [5.041, 0.729, 21.89], [7.57, 0.726, 22.088], [2.16, 2.532, 18.471], [5.041, 7.728, 21.888], [3.789, 7.732, 23.471], [3.791, 4.231, 23.476], [2.092, 9.37, 18.301], [6.142, 9.441, 20.295], [1.388, 2.684, 16.461], [1.205, 5.984, 22.368], [7.441, 9.439, 18.747], [3.624, 5.97, 20.062], [6.455, 5.978, 22.373], [7.569, 7.73, 22.086], [5.041, 4.229, 21.891], [10.292, 0.73, 21.889], [0.923, 9.392, 20.063], [10.338, 5.983, 23.842], [10.16, 4.22, 16.218], [8.934, 2.466, 20.048], [0.89, 0.822, 18.319], [2.319, 7.734, 22.08], [2.32, 0.733, 22.083], [4.177, 2.23, 15.527], [6.454, 2.476, 22.374], [10.006, 0.717, 19.78], [1.202, 9.483, 22.369], [8.867, 5.991, 19.694], [4.679, 0.673, 19.812], [10.333, 9.483, 23.844], [1.205, 2.482, 22.371], [2.644, 2.482, 23.9], [6.122, 5.994, 20.257], [5.869, 7.021, 14.966], [8.776, 3.968, 18.039], [0.912, 5.98, 20.229], [5.08, 9.478, 23.842], [9.042, 4.227, 23.472], [5.086, 2.478, 23.848], [5.087, 5.982, 23.848], [7.89, 9.479, 23.907], [2.32, 4.232, 22.085], [3.355, 4.26, 18.22], [10.015, 4.213, 19.768], [10.291, 4.228, 21.886], [5.036, 0.74, 16.436], [0.561, 7.099, 14.584], [6.279, 7.697, 18.298], [4.81, 9.39, 15.851], [7.44, 2.475, 18.53], [3.819, 0.569, 12.248], [3.207, 7.328, 15.12], [1.801, 1.407, 14.1], [9.142, 2.352, 15.865], [6.44, 5.38, 13.435], [2.11, 1.511, 11.892], [7.338, 3.623, 14.426], [0.409, 0.827, 15.697], [6.625, 2.219, 16.626], [0.272, 4.246, 12.246], [7.608, 5.992, 18.102], [4.387, 4.707, 13.665], [2.619, 3.137, 14.885], [6.585, 7.06, 12.182], [10.0, 8.058, 16.085], [3.335, 7.665, 18.201], [6.28, 4.391, 18.282], [8.999, 5.916, 16.466]]}, "structure_after_r2SCAN": {"cell_angstrom": [10.5, 10.5, 29.0], "elements": "Si Si O O O O Si Si O Si Si Si O O Si O O O O O Si Si Si O Si Si O O Si Si O Si O O O O O Si Si O O O O O O O O O O O Si O Si O O O Si O O O Si O O O O O O O O Si Si O O O O O Hf Hf Hf O O O Hf O O O O O Hf O Hf O Hf O O O O Hf O O Hf O Hf Hf Hf O O Hf Hf O Hf O O O O O Hf O O O O O Hf Hf Hf O Hf O Hf O O O O O O Hf O O O O O Hf O Hf O O O Zr O O O O Gd Zr O Gd O Gd Zr O Zr O Gd O O O", "tags": "1110111010001000001010101001111100010000111001100100101001011110011001011121111112121222212121211222122211121122221211122121211222111122222211211111111111111111111111", "positions_angstrom": [[4.442, 9.509, 11.939], [7.982, 1.134, 9.014], [1.83, 5.723, 9.457], [2.651, 1.291, 7.089], [1.82, 0.23, 10.322], [8.048, 9.144, 12.648], [4.721, 8.013, 14.775], [8.625, 1.405, 5.98], [2.096, 5.121, 15.586], [2.862, 2.906, 7.02], [1.826, 6.92, 8.372], [10.411, 3.842, 5.93], [3.759, 4.784, 10.858], [6.499, 3.457, 7.253], [7.624, 4.631, 7.297], [4.256, 3.054, 6.098], [7.015, 5.874, 6.473], [8.949, 10.359, 5.557], [5.912, 9.46, 11.286], [7.37, 8.236, 5.431], [8.259, 10.389, 13.614], [3.783, 0.12, 7.127], [2.607, 4.333, 9.768], [3.461, 9.398, 6.096], [7.094, 8.373, 11.551], [7.291, 8.768, 8.638], [8.755, 1.414, 7.623], [6.199, 2.292, 19.957], [2.07, 6.371, 14.496], [7.511, 3.914, 10.162], [8.965, 3.433, 11.009], [7.677, 2.197, 15.143], [2.096, 7.242, 5.226], [6.136, 8.044, 7.748], [7.091, 1.838, 5.494], [2.517, 3.428, 12.715], [9.135, 4.276, 6.843], [0.604, 6.722, 5.714], [6.324, 7.329, 6.284], [3.176, 3.6, 8.478], [9.419, 9.897, 14.655], [8.434, 1.199, 12.661], [7.151, 2.422, 9.554], [7.843, 4.937, 8.861], [9.776, 2.42, 5.348], [7.716, 8.142, 10.055], [1.604, 8.36, 9.086], [1.421, 3.504, 6.513], [3.222, 7.095, 7.549], [0.775, 4.295, 17.951], [3.409, 7.758, 6.071], [8.639, 8.682, 7.678], [9.264, 1.828, 11.437], [4.869, 7.239, 5.562], [4.548, 8.693, 13.308], [10.0, 7.893, 5.449], [8.78, 8.806, 6.03], [3.428, 8.745, 10.912], [7.026, 10.352, 8.885], [6.6, 4.414, 11.325], [3.431, 4.778, 12.43], [0.849, 7.381, 17.937], [0.201, 2.011, 12.103], [5.224, 0.85, 6.902], [3.758, 9.966, 8.588], [2.287, 5.881, 12.875], [1.61, 3.312, 10.489], [0.204, 5.249, 5.093], [0.657, 6.54, 7.331], [2.632, 9.478, 9.697], [5.748, 2.313, 6.381], [9.14, 0.893, 10.141], [3.532, 0.7, 17.652], [3.691, 2.262, 19.725], [7.907, 2.312, 23.655], [7.153, 0.646, 14.627], [2.268, 5.795, 18.327], [4.864, 4.132, 19.524], [4.833, 7.513, 19.508], [10.653, 3.997, 14.217], [3.656, 9.357, 19.581], [2.657, 5.816, 23.649], [10.08, 7.562, 19.53], [10.348, 2.314, 23.598], [8.92, 9.285, 19.956], [7.909, 5.81, 23.65], [2.65, 9.315, 23.653], [10.302, 7.567, 21.641], [9.053, 7.564, 23.228], [8.785, 7.886, 17.86], [6.466, 9.311, 22.128], [0.99, 2.443, 19.934], [9.054, 0.561, 23.23], [1.268, 9.289, 16.285], [7.58, 4.058, 21.838], [8.614, 0.465, 18.072], [6.076, 0.342, 18.068], [3.8, 0.563, 23.228], [5.052, 0.562, 21.643], [7.582, 0.559, 21.842], [2.23, 2.344, 18.288], [5.053, 7.561, 21.641], [3.8, 7.564, 23.225], [3.803, 4.064, 23.23], [2.127, 9.163, 18.093], [6.159, 9.294, 20.066], [1.465, 2.599, 16.318], [1.217, 5.816, 22.122], [7.482, 9.288, 18.554], [3.66, 5.808, 19.799], [6.467, 5.81, 22.127], [7.581, 7.563, 21.84], [5.052, 4.062, 21.645], [10.304, 0.563, 21.642], [0.95, 9.224, 19.844], [10.349, 5.816, 23.595], [10.167, 4.068, 16.106], [8.977, 2.291, 19.838], [0.957, 0.64, 18.098], [2.33, 7.567, 21.834], [2.332, 0.566, 21.836], [4.253, 2.154, 15.351], [6.466, 2.309, 22.128], [10.052, 0.548, 19.545], [1.214, 9.316, 22.123], [8.919, 5.828, 19.487], [4.717, 0.528, 19.584], [10.345, 9.316, 23.597], [1.217, 2.315, 22.125], [2.655, 2.315, 23.654], [6.15, 5.835, 20.028], [5.892, 6.943, 14.93], [8.8, 3.814, 17.859], [0.957, 5.821, 19.997], [5.091, 9.311, 23.596], [9.054, 4.06, 23.225], [5.097, 2.311, 23.602], [5.099, 5.815, 23.601], [7.902, 9.312, 23.661], [2.331, 4.065, 21.838], [3.378, 4.071, 18.02], [10.048, 4.058, 19.554], [10.303, 4.061, 21.64], [5.117, 0.679, 16.259], [0.592, 6.954, 14.393], [6.313, 7.552, 18.107], [4.874, 9.327, 15.762], [7.48, 2.307, 18.365], [3.915, 0.53, 12.115], [3.231, 7.358, 14.979], [1.932, 1.35, 13.957], [9.229, 2.192, 15.731], [6.52, 5.295, 13.437], [2.181, 1.489, 11.837], [7.519, 3.514, 14.298], [0.552, 0.696, 15.531], [6.694, 2.131, 16.449], [0.334, 4.323, 12.162], [7.62, 5.833, 17.921], [4.445, 4.632, 13.632], [2.709, 3.134, 14.792], [6.795, 6.98, 12.183], [10.004, 7.939, 15.887], [3.374, 7.492, 17.974], [6.303, 4.211, 18.101], [9.008, 5.76, 16.281]]}, "run_times": ["melt and quench of 2 cells with the learned potential PET-MAD, 64 runs (166 atoms): 2,068 to 4,930 s each on 4 vCPUs (AMD EPYC, Intel Xeon).", "r²SCAN relaxation in VASP, 128 runs (166 atoms): 1,004 to 11,550 s each on 16 vCPUs (AMD EPYC, Intel Xeon).", "HSE06 single point in VASP, 4 runs (166 atoms): 1,607 to 2,056 s each on 16 vCPUs (AMD EPYC, Intel Xeon)."]}